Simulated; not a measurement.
{"formula": "Pb0.5Mn0.5Se", "space_group": "Fm-3m", "property": "random alloy", "of": {"alloy": "Pb1-xMnxSe", "x": 0.5}, "method": {"name": "r²SCAN+rVV10 on a special quasirandom cell of 64 atoms, at 0 K and without the entropy of mixing; the gap is HSE06's without spin–orbit coupling, from that cell's highest filled level to its lowest empty one", "program": "The DFT code, and icet 4.0 for the arrangement", "known_error": "In our tests on 44 magnetic insulators of 3d metals, HSE06 missed the measured gap, mostly an edge of absorption, by 0.7 eV on average, and was usually too wide."}, "notes": ["The gap is that of one small arrangement, whose outermost levels may lie on a few atoms, so it can differ in a larger cell.", "The cell's spins were started in the antiferromagnetic order that was found for MnSe. No other start was tried, so a lower state may exist, and a real alloy's spins may be disordered. The mixing energy is taken from each end member's own lowest state, which for PbSe has no moments.", "Without a U, r²SCAN's gap in a compound with moments on an open d shell can be several times too narrow, or missing.", "r²SCAN+rVV10 can choose the wrong magnetic order for an end member, or give one to a crystal that really has none.", "Spin–orbit coupling is left out, which may narrow the gap.", "The distances are means over each shared site's 6 nearest atoms.", "The formation energy is relative to fcc Pb, antiferromagnetic δ-Mn (lower in r²SCAN+rVV10 than its usual form) and trigonal Se."], "values": {"band_gap_eV": 1.5, "mixing_energy_meV_per_atom": 67.4, "interaction_parameter_eV_per_shared_site": 0.539, "formation_energy_eV_per_atom": -0.719, "net_spin_moment_μB_per_atom": 0.0, "mean_sizes_of_spin_moments_in_atomic_spheres_μB": {"Mn": 4.38}, "density_g_per_cm3": 7.04, "volume_Å3_per_atom": 24.77, "volume_above_vegards_law_percent": 3.3, "mean_nearest_neighbour_distances_Å": {"Pb–Se": 3.04, "Mn–Se": 2.82}}, "structure": {"cell": {"a": 5.831}, "sites": [[{"Pb": 0.5, "Mn": 0.5}, "4a", 0, 0, 0], ["Se", "4b", 0.5, 0.5, 0.5]], "relaxed_in": "r²SCAN+rVV10", "starting_structure": "one between the relaxed PbSe and MnSe, both begun in the structure of PbSe, which is a measured one from the Crystallography Open Database"}, "ground_state": {"method": "r²SCAN+rVV10", "program": "dft", "energy_above_hull_meV_per_atom": 81}, "notes_on_the_results": {"notes": ["Among measured and predicted phases the hull is of MnSe (P6_3/mmc) and PbSe (Fm-3m), and lies 14 meV per atom below the end members in this structure, from which the mixing energy is taken.", "The structure is the supercell's average, in PbSe's symmetry, and the atoms lie up to 0.66 Å from its sites. A learned potential took the relaxation's first steps, and DFT finished it."]}, "run_times": {"this_property": ["r²SCAN+rVV10 single point, 3 runs (2 atoms): from 3 s (6×6×6 k-mesh, spin-polarised) to 3 s (6×6×6 k-mesh) on 4 vCPUs (AMD EPYC 9R45), summing to 9 s.", "r²SCAN+rVV10 relaxation (2 atoms, 7×7×7 k-mesh, 4 steps): 10 s on 4 vCPUs (AMD EPYC 7R43).", "r²SCAN+rVV10 single point with band energies, 2 runs (2 atoms, 7×7×7 k-mesh): 3 s (bands at 73 k-points) and 3 s (bands at 3 k-points) on 4 vCPUs (Intel Xeon 6975P-C).", "r²SCAN+rVV10+SOC single point with band energies (2 atoms, 6×6×6 k-mesh, bands at 6 k-points): 4 s on 4 vCPUs (AMD EPYC 9R45).", "r²SCAN+rVV10+SOC single point with density of states (2 atoms, 13×13×13 k-mesh): 9 s on 4 vCPUs (AMD EPYC).", "The learned potential PET-OMat, first guess at the structure, which DFT may not use (2 atoms): 9 s on 4 vCPUs (Intel Xeon).", "r²SCAN+rVV10 single point, 13 runs (spin-polarised): from 5 s (2 atoms, 6×6×6 k-mesh) to 15 s (8 atoms, 432 k-points, light settings) on 4 vCPUs (AMD EPYC), summing to 1.8 min.", "r²SCAN+rVV10 single point (64 atoms, 36 k-points, spin-polarised): 3.9 min on 16 vCPUs (AMD EPYC).", "r²SCAN+rVV10 relaxation, 4 runs (spin-polarised): from 8 s (2 atoms, 6×6×6 k-mesh, 6 steps) to 12 s (2 atoms, 13×13×13 k-mesh, 6 steps) on 4 vCPUs (AMD EPYC), summing to 39 s.", "r²SCAN+rVV10 relaxation, 2 runs (spin-polarised): 6 s (2 atoms, 17×17×17 k-mesh, 2 steps) and 8.3 min (64 atoms, 18 k-points, 7 steps) on 16 vCPUs (AMD EPYC).", "r²SCAN+rVV10 single point with band energies, 2 runs (4 atoms, 500 k-points, spin-polarised): 7 s (bands at 8 k-points) and 15 s (bands at 99 k-points) on 4 vCPUs (AMD EPYC).", "r²SCAN+rVV10 single point with band energies, 2 runs (64 atoms, 36 k-points, spin-polarised): 8.1 min (bands at 38 k-points) and 15 min (bands at 80 k-points) on 16 vCPUs (AMD EPYC).", "The learned potential PET-OMat, relaxations of the shaken end members, with the choice of their supercell (64 atoms): 26 s on 4 vCPUs (AMD EPYC).", "icet and the learned potential PET-OMat, search for a special quasirandom structure, and its relaxation to start DFT from (64 atoms): 80 s on 4 vCPUs (AMD EPYC).", "HSE06 single point with band energies (64 atoms, 4 k-points, bands at 3 k-points, spin-polarised): 6.0 min on 32 vCPUs (AMD EPYC).", "PBEsol+U single point (64 atoms, 2 k-points, spin-polarised): 53 s on 4 vCPUs (AMD EPYC).", "HSE06 single point (64 atoms, 4 k-points, spin-polarised): 3.0 min on 32 vCPUs (AMD EPYC).", "Together these used 15 vCPU-hours.", "Of these, the runs added for a random alloy's supercell (methods run: r²SCAN+rVV10, a learned potential, HSE06, PBEsol+U) used 15 vCPU-hours.", "A calculation may also rest on runs that weren't added for it.", "Its runs, timed or not, include those on its pure end members."]}}